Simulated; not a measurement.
{"formula": "SnO2", "space_group": "P4_2/mnm", "property": "point defect", "of": {"defect": "C on O's site"}, "method": {"name": "HSE06 supercell at one k-point, with the atoms held where r²SCAN left them after a search in PBEsol, and corrected for its size", "program": "VASP 6.6.1, with our DFT code for the band gap and the permittivities, and pydefect 0.10.1 for the correction", "known_error": "Only two deep acceptors' levels were checked, which were 0.06 and 0.13 eV deeper than measured."}, "notes": ["Charges from +4 to −2 were calculated, in a supercell of 72 atoms whose images lie 9.5 Å apart. There, at one mean-value k-point, away from Γ, VASP relaxed 22 defect structures with PBEsol, and then, with r²SCAN, the best at each charge that the defect held. A relaxation stops, often at its first step in the second functional, once it is predicted to gain under 4 meV more in the first or 8 meV in the second, and that gain is counted. One that runs out of steps may have up to 50 meV left. The size correction (after Kumagai and Oba) uses a static permittivity of 9.6 to 11.9 by axis.", "VASP then ran HSE06 on seven of the defect's structures and on the perfect cell, with the atoms held. Those are the states that were stable in r²SCAN or might become so, and the hybrid hasn't tested any other charge. The valence-band top is the perfect cell's highest level, moved by r²SCAN's step from its k-point to the true top, and the gap of 2.8 eV is HSE06's by our DFT code. These values leave out spin–orbit coupling, which hardly changes the ground state's gap.", "The remaining notes are on the crystal's structure and ground state.", "The gap of an oxide of Zn, Cd, In or tetravalent Sn in r²SCAN is often half the real one."], "caution": "Some of these results are doubtful; see the notes after them.", "structure": {"cell": {"a": 4.76, "c": 3.201}, "sites": [["Sn", "2a", 0, 0, 0], ["O", "4f", 0.3059, 0.3059, 0]], "relaxed_in": "r²SCAN", "starting_structure": "a calculated one from the Materials Project"}, "values": {"host_band_gap_eV": 2.84, "stable_charges": null, "transition_levels": [{"charges": "+4/-1", "above_valence_band_eV": null, "below_conduction_band_eV": null}]}, "ground_state": {"method": "r²SCAN", "program": "our DFT code", "energy_above_hull_meV_per_atom": 0, "magnetic_order": "none"}, "notes_on_the_results": {"notes": ["As the Fermi level rises through the gap, the defect's charge seems to go from +4 to −1. (+4/−1) isn't settled: at a charge of +3, the study in r²SCAN, with self-interaction taken out, traps its electron, and the hybrid binds it less than that study does, and by under 0.6 eV if at all, on a structure from that study. The charge of −1 may not be stable at all, since the state at a charge of +2 may lie lower.", "Counting from the valence-band top, the study from r²SCAN's energies, in the same gap, has (+4/0) unsettled at 2.03 eV; (0/−1) at 2.07 eV. Not all of that study's levels are settled.", "At a charge of −1, with one unpaired electron and 79% of the atoms' spin on one C, it has 3 Sn at 2.07 Å, where O had 3 Sn at 2.06 Å. At a charge of +4, it has 4 O at 1.39 to 1.43 Å, where O had 3 Sn at 2.06 Å (of which 3 Sn are now 2.83 to 4.95 Å away), and lies 3.0 Å off the site, and one Sn atom has moved 0.8 Å away from the defect's site.", "These further numbers aren't settled. A state at a charge of +3 isn't counted, since a carrier is bound less than in r²SCAN with its self-interaction taken out. If it is counted, then by HSE06's own states, at +4, +3, +2, +1, 0 and −1, (+4/−1) lies 0.70 eV below the conduction-band bottom, the metastable (+4/+3) lies 0.35 eV below the conduction-band bottom and (+3/+2) lies 0.19 eV inside the conduction band.", "No charge more positive than +4 was calculated, though it may reach one, so a level may be missing. At a charge of +4 it has moved so far that it is really an interstitial beside a vacancy. Only the nearest neighbours are listed, so longer bonds may be left out.", "HSE06 often makes so wide a gap too narrow, by a few tenths of an eV or, in the widest, by over 2 eV, so levels may lie further from one edge or both than is given, and one just inside the true gap may be missed.", "The remaining notes are on the crystal's structure and ground state.", "The crystal's relaxation began in space group Pnnm with 6 atoms in the primitive cell, and ended within 0.03 Å of the higher symmetry of space group P4_2/mnm."]}, "run_times": {"this_property": ["Our DFT code, r²SCAN single point (6 atoms, 175 k-points): 5 s on 4 vCPUs (AMD EPYC).", "Our DFT code, HSE06 single point (6 atoms, 175 k-points): 10 s on 16 vCPUs (AMD EPYC).", "Our DFT code, r²SCAN single point with band energies (6 atoms, 250 k-points, bands at 4 k-points): 5 s on 4 vCPUs (AMD EPYC).", "Our DFT code, r²SCAN DFPT Γ-point phonons, permittivity and Born charges with their ground state (6 atoms, 192 k-points, further k-points of its own for the field's response): 42 s on 4 vCPUs (AMD EPYC).", "pydefect, finite-size charge corrections, 34 runs: 2 to 6 s each on 4 vCPUs (AMD EPYC), summing to 85 s.", "Its runs, timed or not, include those on the perfect crystal, and the semilocal search for the defect's structures."]}}